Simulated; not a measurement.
{"formula": "Cu2ZrSi", "space_group": "Cmcm", "property": "plasma frequency and Fermi velocity", "method": {"name": "r²SCAN", "program": "The DFT code and BoltzTraP2 26.3.1", "known_error": "In our tests on 28 metals, its plasma frequencies missed the measured ones by 13% in the median and were mostly too high, most of all in the magnets Fe and FeSn, at 1.7 and 2.6 times the measured."}, "notes": ["BoltzTraP2 interpolated the bands from 308 irreducible k-points. The sums over the Fermi surface are at 300 K, without spin–orbit coupling. The plasma frequency is Drude's, unscreened. All electrons are taken to have one mean free path λ, which isn't calculated. Correlations that make electrons heavier are left out."], "structure": {"cell": {"a": 3.938, "b": 9.434, "c": 6.249}, "sites": [["Cu", "8f", 0, 0.129, 0.0544], ["Zr", "4c", 0, 0.4166, 0.25], ["Si", "4c", 0, 0.7044, 0.25]], "relaxed_in": "r²SCAN", "starting_structure": "a calculated one from the Alexandria database"}, "values": {"plasma_frequency_eV": 3.37, "rms_fermi_velocity_1e5_m_per_s": 4.32, "resistivity_times_mean_free_path_1e-16_ohm_m2": 20.4, "lowest_plasma_frequency_eV": 2.92, "highest_plasma_frequency_eV": 3.86, "resistivity_times_mean_free_path_along_best_axis_1e-16_ohm_m2": 16.2, "resistivity_times_mean_free_path_along_worst_axis_1e-16_ohm_m2": 24.0}, "ground_state": {"method": "r²SCAN", "program": "dft", "energy_above_hull_meV_per_atom": 81, "magnetic_order": "none"}, "notes_on_the_results": {"notes": ["The plasma frequency is 3.86 eV along a, 3.27 along c and 2.92 along b, with a root mean square of 3.37. On their own k-mesh, these sums have 0.34 states per eV and atom at the Fermi level.", "The resistivity times λ is 16.2 × 10⁻¹⁶ Ω m² along a, 22.8 along c and 24.0 along b, with a harmonic mean of 20.4."]}, "run_times": {"this_property": ["r²SCAN single point with band energies (8 atoms, 480 k-points, bands at 120 k-points): 26 s on 4 vCPUs (Intel Xeon).", "r²SCAN single point with band energies, 2 runs (8 atoms, 480 k-points): 13 s (bands at 308 k-points) and 24 s (bands at 320 k-points) on 16 vCPUs (Intel Xeon).", "BoltzTraP2, band interpolation and Boltzmann transport, 2 runs (8 atoms): 4 s (4 bands, 120 irreducible k-points) and 6 s (5 bands, 308 irreducible k-points) on 4 vCPUs (AMD EPYC).", "Together these used 12 vCPU-minutes."]}}